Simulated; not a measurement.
{"formula": "Ti8InSb2", "space_group": "C2/m", "property": "magnetic ground state among collinear orders", "method": {"name": "r²SCAN", "program": "dft", "known_error": "On metals with no moment on V to Ni or in an f shell in our tests, it told rightly whether a magnet has a net moment or is an antiferromagnet in 4 of 7, gave moments to 7 of 18 that have no magnetic order, and made weak magnets' moments several times too large. Its competing phases and elements may have used any of our builds. Put on one zero, their energies agreed within 0.13 meV per atom in nine of ten, but about one magnetic run in fifty ended in another state."}, "notes": ["The moments are spins alone, and a site's is that within a sphere whose radius is about 0.4 of its atom's shortest bond.", "A label such as Ti1 counts that element's sites, in the structure's order.", "The values with spin–orbit coupling rest on a further run, with no atom moved and the spins started along c. All the others leave it out.", "r²SCAN can give a metal moments that are too large, or that the real one lacks, and can choose the wrong order."], "caution": "Some of these results are doubtful; see the notes after them.", "structure": {"cell": {"a": 15.994, "b": 3.843, "c": 7.138, "beta": 110.97}, "sites": [["Ti", "4i", 0.0804, 0, 0.4523], ["Ti", "4i", 0.1762, 0, 0.9245], ["Ti", "4i", 0.3532, 0, 0.7825], ["Ti", "4i", 0.4572, 0, 0.2587], ["In", "2a", 0, 0, 0], ["Sb", "4i", 0.2924, 0, 0.3342]], "relaxed_in": "r²SCAN", "starting_structure": "a calculated one from the Alexandria database"}, "values": {"magnetic_order": "antiferromagnetic", "kind_of_order_is_decided_in_this_method": true, "net_moment_μB_per_formula_unit": 0.0, "site_moments_μB": {"Ti1": [0.04, -0.04], "Ti2": [0.45, -0.45], "Ti3": [1.03, -1.03], "Ti4": [0.83, -0.83]}, "with_spin_orbit": {"sizes_of_spin_moments_μB": {"Ti": {"from": 0.04, "to": 1.03}}}, "without_it_on_the_same_k_points": {"sizes_of_spin_moments_μB": {"Ti": {"from": 0.04, "to": 1.03}}}, "list_of_orders": [{"order": "the ground state's order (spins opposed in half of the Ti2–Ti4 pairs at 2.80 Å, all of the Ti3–Ti4 pairs at 3.15 Å and all of the Ti4–Ti4 pairs at 3.26 Å)", "energy_meV_per_magnetic_atom": -35}, {"order": "spins opposed in half of the Ti2–Ti4 pairs at 2.80 Å, all of the Ti3–Ti4 pairs at 3.15 Å and none of the Ti4–Ti4 pairs at 3.26 Å", "energy_meV_per_magnetic_atom": -34}, {"order": "spins opposed in half of the Ti2–Ti4 pairs at 2.80 Å, none of the Ti3–Ti4 pairs at 3.15 Å and none of the Ti4–Ti4 pairs at 3.26 Å", "energy_meV_per_magnetic_atom": -8.7}, {"order": "spins opposed in all of the Ti2–Ti4 pairs at 2.80 Å, all of the Ti3–Ti4 pairs at 3.15 Å and none of the Ti4–Ti4 pairs at 3.26 Å (0.2 to 0.8 μB on only 3/4 of the Ti)", "energy_meV_per_magnetic_atom": 0}]}, "ground_state": {"method": "r²SCAN", "program": "dft", "energy_above_hull_meV_per_atom": 54}, "notes_on_the_results": {"notes": ["By their coarse meshes of k-points, the list's energies can be several meV off.", "Spins are opposed in all of the Ti3–Ti4 pairs at 3.15 Å and in all at 3.21 Å.", "This is the lowest state found from 33 collinear starts. The list's distances and energies, per magnetic atom, are from rougher runs with fewer k-points, on the structure relaxed from parallel spins. With the two compared states relaxed and with the full k-points, this state lies 39 meV per magnetic atom below the state that parallel spins led to. Some spins of a parallel start turned over by themselves, so there is no relaxed parallel state to compare with. The list leaves out further states, from −8.0 up. The atoms that count as magnetic here are half of the Ti.", "In its magnetic order, a distortion shifts atoms by up to 0.01 Å, which is averaged out in the structure that is given."]}}